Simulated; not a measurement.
{"film": "amorphous Ga–Zn oxide (Ga:Zn = 5:1)", "defect": "one H in an oxygen vacancy", "method": "Plane-wave PAW DFT in VASP 6.6.1, with the potentials In_d, Ga_d_GW, Zn, O and H, at 450 eV, in a periodic amorphous cell of about 72 metal atoms, made self-consistent at the one k-point (¼, ¼, ¼). Each run begins with a rough one in PBEsol, which in a charged cell gives a BRMIX warning, as it starts from neutral atoms. Every run is a single point at a structure that r²SCAN relaxed in our DFT code, in a cell that a learned potential had quenched. A defect's structure is a minimum from a search about one site. It needn't be the lowest there, nor its charge the stable one. The cell has one defect for about 100 O, and a uniform background cancels any charge. Its O are matched to the perfect film's by the least movement, which also names any vacant site, and a distance from the defect is from the nearest of that site and its H. r²SCAN and LAK are meta-GGAs, and HSE06 is a screened hybrid. A hyperfine coupling, as ESR or ENDOR sees it, is between the cell's one unpaired electron and a nucleus, with the atoms at rest, scalar relativity and no spin–orbit coupling. It has an isotropic (Fermi contact) part and a dipolar one, and its principal values include both. The core's polarisation is included for O, and left out for the metals. The nuclear g-factors are 5.586 for ¹H, −0.758 for ¹⁷O, 1.231 for ¹¹⁵In, 1.344 for ⁶⁹Ga and 0.350 for ⁶⁷Zn, from PySCF's table. An atom's spin is that within its own sphere, so the atoms' spins add up to less than one, and H's small sphere holds only about 37% of a neutral H atom's. The spread is the share of the atoms over which the spin lies, by the participation ratio of their spins' sizes. The pattern's standard deviation is that in field of all the ESR lines together, resolved splittings included, from the couplings of all the cell's In, Ga and H, taken as those isotopes, over all directions, at a g of 2 and in a much greater field. It isn't one line's width, and where one nucleus gives most of it, ESR may see separate lines. In, Ga and Zn count as bonded to O within 2.65, 2.35 and 2.5 Å, and to H within 2.45, 2.2 and 2.25, and H to O within 1.3.", "film's_making": "The film is modelled by 8 cubic, periodic and stoichiometric cells of 174 atoms, with no surface and no hydrogen of their own. A learned potential cooled each from a melt, at 10 K/ps from 1,900 to 700 K, at no pressure. r²SCAN relaxed the cells to zero pressure, though a cube keeps a shear stress of about 1 GPa, and aged them: it put a vacancy (neutral, and +2) or a proton at each O, or a hydride beside each metal atom, relaxed, undid that and relaxed again, and kept any form that was over 0.04 eV lower with no O–O or metal–metal bond. A wider search can still find lower ones. A sputtered or ALD film isn't made so, and its structure may differ.", "known_errors": "Such a form is almost never the stable one, and many sites have none. Of about 2,100, 99% lay over the mean of the two neighbouring charges in HSE06, and a neutral H atom by 1.7 to 3.2 eV. In eight small radicals in r²SCAN, each element's largest principal values were on average within 3% of those of PySCF with all electrons. In another, whose spin lies in a p orbital of O, r²SCAN's isotropic part there was 50% too large, and HSE06's 4%. At a Zn with spin in its d shell, the core's term that is left out can exceed the isotropic coupling. In six defects' cells in r²SCAN, four k-points moved the largest isotropic coupling by at most 3%, though in three the gap closed, so a larger cell, which wasn't tried, might not hold the electron so. LAK's and HSE06's values are at r²SCAN's structure, and would differ at their own. No second code has repeated a film.", "lab_check": "Against the largest principal values at ten nuclei, of interstitial Zn in ZnSe, H in CaF₂, muonium in MgO and the radicals ZnH, GaO and InO, HSE06's median miss was 5%, with eight within 30%, which passes our bars of 15% and three quarters. r²SCAN's was 5%, and LAK's 6%. But the only Ga and In among them, in GaO and InO, were 46 and 68% too small in HSE06, 30 and 44% in r²SCAN, and 10 and 12% in LAK. We found no measured coupling of a vacancy, or in a film.", "series": "Hyperfine couplings: single H atoms in oxygen vacancies in amorphous Ga–Zn oxide (Ga:Zn = 5:1)", "cell": {"name": "cell 6, site 141", "atoms_with_no_defect": "Ga60 Zn12 O102", "side_Å": 12.78, "film's_density_g/cm³": 5.2}, "charge": "0", "hydrogen_is": "H on metal", "metals_about_the_vacant_site_in_the_perfect_film": "Ga2Zn", "atoms_within_4_Å_of_the_defect_or_described_below,_by_their_numbers_in_this_cell,_xyz_in_Å": "the vacant site: -0.33 -0.82 -0.18; H 173: 0.00 0.00 0.00; Ga 44: -1.55 0.22 -0.41; Ga 48: -0.97 -2.21 0.83; Zn 66: 1.80 -0.16 -0.37; O 105: 1.31 1.43 -1.43; O 72: 1.72 -2.10 -0.69; O 149: -0.16 -1.66 2.37; O 108: -2.07 1.70 0.56; O 170: -1.75 0.51 -2.25; O 135: -3.15 -0.54 0.19; Ga 57: 0.51 -3.14 -1.65; O 91: 2.47 0.30 1.52; O 77: -0.43 -3.77 -0.15; O 107: -0.87 -2.38 -2.64; Ga 14: 1.19 2.73 -0.18; O 74: 0.64 2.59 1.57; Ga 18: -0.72 -0.67 -3.29; O 125: -2.66 -2.82 1.25; O 151: 1.08 -0.45 -3.30; Ga 10: 1.73 1.57 2.59; Ga 42: -3.68 -2.27 -0.36; Ga 49: -0.68 -0.46 3.70; O 140: 3.70 0.11 -0.89; O 104: -0.25 3.81 -0.63; Ga 22: -2.05 3.29 -0.33; Ga 53: -3.51 0.60 1.65; Ga 16: 1.59 1.43 -3.30; O 103: -2.33 0.33 3.18; Ga 29: -3.45 -4.09 2.27", "about_this_form": ["In r²SCAN this form's highest filled level lies over the conduction edge or within 0.3 eV of it, so in a larger cell the band may take its electrons."], "electrons": "one more than O²⁻, OH⁻, H⁻ and H₂ need", "spin's_spread": {"r²SCAN": 0.03, "LAK": 0.028, "HSE06": 0.027}, "atom_with_the_most_spin_in_its_sphere": {"r²SCAN": "Ga 48", "LAK": "Ga 48", "HSE06": "Ga 48"}, "nuclei,_which_are_any_H_and_the_atoms_with_the_most_spin_or_contact_density": [{"nucleus": "¹H of atom 173", "neighbours_(and_how_many_O_each_metal_has)": "Ga at 1.61 Å (3 O), Zn at 1.85 Å (4 O); nearest O at 2.41 and 2.73 Å", "spin_in_s,_p_and_d": {"r²SCAN": "0.052 0.001 0.000", "LAK": "0.052 0.001 0.000", "HSE06": "0.051 0.001 0.000"}, "isotropic_coupling_MHz": {"r²SCAN": 211, "LAK": 208, "HSE06": 200}, "principal_values_MHz": {"r²SCAN": [206, 209, 218], "LAK": [202, 206, 215], "HSE06": [194, 197, 207]}}, {"nucleus": "⁶⁹Ga of atom 48", "neighbours": "O at 1.83, 1.85 and 1.92 Å; nearest metal Ga at 2.79 Å", "from_the_defect_Å": 1.84, "in_the_perfect_film": "O at 1.81, 1.84, 1.84 and 1.88 Å; nearest metal Zn at 3.00 Å", "moved_from_there_Å": 0.18, "spin_in_s,_p_and_d": {"r²SCAN": "0.151 0.110 0.006", "LAK": "0.160 0.118 0.005", "HSE06": "0.158 0.115 0.009"}, "isotropic_coupling_MHz": {"r²SCAN": 3023, "LAK": 3190, "HSE06": 3119}, "principal_values_MHz": {"r²SCAN": [2953, 2956, 3161], "LAK": [3111, 3115, 3344], "HSE06": [3044, 3047, 3265]}}, {"nucleus": "¹⁷O of atom 135", "neighbours_(and_how_many_O_each_metal_has)": "Ga at 1.87 Å (3 O), Ga at 1.89 Å (5 O), Ga at 1.89 Å (5 O)", "from_the_defect_Å": 2.86, "in_the_perfect_film": "Ga at 1.85 Å (4 O), Ga at 1.87 Å (5 O), Ga at 1.88 Å (5 O)", "moved_from_there_Å": 0.07, "spin_in_s,_p_and_d": {"r²SCAN": "0.007 0.063 0.000", "LAK": "0.007 0.066 0.000", "HSE06": "0.007 0.062 0.000"}, "isotropic_coupling_MHz": {"r²SCAN": -61.2, "LAK": -63.9, "HSE06": -62.0}, "principal_values_MHz": {"r²SCAN": [-48.0, -48.4, -87.2], "LAK": [-50.8, -51.5, -89.4], "HSE06": [-48.8, -48.9, -88.4]}}, {"nucleus": "¹⁷O of atom 77", "neighbours_(and_how_many_O_each_metal_has)": "Ga at 1.88 Å (4 O), Ga at 1.88 Å (4 O), Ga at 1.92 Å (3 O)", "from_the_defect_Å": 2.96, "in_the_perfect_film": "Ga at 1.88 Å (4 O), Ga at 1.88 Å (4 O), Ga at 1.89 Å (4 O)", "moved_from_there_Å": 0.1, "spin_in_s,_p_and_d": {"r²SCAN": "0.007 0.056 0.000", "LAK": "0.007 0.058 0.000", "HSE06": "0.007 0.056 0.000"}, "isotropic_coupling_MHz": {"r²SCAN": -62.9, "LAK": -62.8, "HSE06": -61.7}, "principal_values_MHz": {"r²SCAN": [-51.1, -51.3, -86.1], "LAK": [-51.5, -51.7, -85.3], "HSE06": [-49.5, -49.9, -85.7]}}, {"nucleus": "⁶⁷Zn of atom 66", "neighbours": "O at 1.96, 1.97, 1.98 and 2.06 Å; H at 1.85 Å; nearest metal Ga at 2.96 Å", "from_the_defect_Å": 1.85, "in_the_perfect_film": "O at 1.99, 1.99, 2.05, 2.08 and 2.09 Å; nearest metal Ga at 3.03 Å", "moved_from_there_Å": 0.17, "spin_in_s,_p_and_d": {"r²SCAN": "0.007 0.007 0.008", "LAK": "0.006 0.007 0.007", "HSE06": "0.007 0.007 0.006"}, "isotropic_coupling_MHz": {"r²SCAN": 29.8, "LAK": 27.8, "HSE06": 29.0}, "principal_values_MHz": {"r²SCAN": [27.0, 28.2, 34.3], "LAK": [25.1, 26.1, 32.3], "HSE06": [26.5, 27.4, 33.2]}}, {"nucleus": "⁶⁹Ga of atom 44", "neighbours": "O at 1.85, 1.87 and 1.87 Å; H at 1.61 Å; nearest metal Ga at 2.79 Å", "from_the_defect_Å": 1.61, "in_the_perfect_film": "O at 1.81, 1.81, 1.83 and 1.85 Å; nearest metal Ga at 2.87 Å", "moved_from_there_Å": 0.22, "spin_in_s,_p_and_d": {"r²SCAN": "-0.009 0.006 0.020", "LAK": "-0.012 0.003 0.020", "HSE06": "-0.009 0.008 0.020"}, "isotropic_coupling_MHz": {"r²SCAN": -175, "LAK": -225, "HSE06": -175}, "principal_values_MHz": {"r²SCAN": [-148, -186, -191], "LAK": [-197, -237, -242], "HSE06": [-146, -187, -192]}}, {"nucleus": "⁶⁹Ga of atom 29", "neighbours": "O at 1.81, 1.86, 1.87 and 1.89 Å; nearest metal Ga at 3.09 Å", "from_the_defect_Å": 5.15, "in_the_perfect_film": "O at 1.83, 1.85, 1.86 and 1.89 Å; nearest metal Ga at 3.08 Å", "moved_from_there_Å": 0.14, "spin_in_s,_p_and_d": {"r²SCAN": "0.009 0.003 0.001", "LAK": "0.008 0.003 0.001", "HSE06": "0.007 0.003 0.001"}, "isotropic_coupling_MHz": {"r²SCAN": 180, "LAK": 152, "HSE06": 142}, "principal_values_MHz": {"r²SCAN": [177, 178, 184], "LAK": [149, 150, 157], "HSE06": [139, 140, 147]}}], "ESR_pattern's_standard_deviation_mT": {"whole": {"r²SCAN": 121.3, "LAK": 128.0, "HSE06": 125.0}, "without_the_nucleus_that_adds_most": {"r²SCAN": 11.1, "LAK": 11.7, "HSE06": 9.9}}, "run_times": ["r²SCAN single point with spin, and hyperfine couplings, in VASP (174 atoms): 1,674 s on 16 vCPUs (Intel Xeon).", "LAK single point with spin, and hyperfine couplings, in VASP (174 atoms): 1,455 s on 16 vCPUs (Intel Xeon).", "HSE06 single point with spin, and hyperfine couplings, in VASP (174 atoms): 3,962 s on 32 vCPUs (AMD EPYC)."]}